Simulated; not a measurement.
{"formula": "C16H8F4N2", "space_group": "C2/c", "property": "band gap", "method": {"name": "HSE06, without phonons or spin–orbit coupling, but for the values that name the coupling", "program": "dft", "known_error": "In our tests on crystals of molecules or rare-gas atoms, HSE06's gap was 2 to 4.6 eV narrower than our G₀W₀'s and 3.8 narrower than one measured band gap, though 0.3 above one edge of absorption."}, "notes": ["Coordinates of k are in the reciprocal axes of the conventional cell."], "values": {"band_gap_eV": 4.13, "gap_type": "direct", "valence_top_at": "zone-boundary point k = (0.5, 0.5, 0)", "conduction_bottom_at": "zone-boundary point k = (0.5, 0.5, 0)", "least_direct_gap_eV": 4.13, "band_gap_with_spin_orbit_eV": 4.13}, "structure": {"cell": {"a": 16.262, "b": 5.816, "c": 12.192, "beta": 98.57}, "sites": [["C", "8f", 0.001, 0.1832, 0.0703], ["C", "8f", 0.0523, 0.1812, 0.5293], ["C", "8f", 0.055, 0.0017, 0.1035], ["C", "8f", 0.1094, 0.001, 0.7115], ["C", "8f", 0.113, 0.1945, 0.7799], ["C", "8f", 0.1578, 0.1889, 0.2498], ["C", "8f", 0.163, 0.1888, 0.8825], ["C", "8f", 0.2054, 0.1783, 0.3542], ["H", "8f", 0.0765, 0.3462, 0.7545], ["H", "8f", 0.1589, 0.3416, 0.1992], ["H", "8f", 0.1674, 0.337, 0.9372], ["H", "8f", 0.2424, 0.3248, 0.3874], ["N", "8f", 0.2084, 0.0058, 0.9204], ["F", "8f", 0.0038, 0.3627, 0.3622], ["F", "8f", 0.1049, 0.3577, 0.5508]], "relaxed_in": "r²SCAN+rVV10", "starting_structure": "a measured one from the Crystallography Open Database"}, "ground_state": {"method": "r²SCAN+rVV10", "program": "dft", "energy_above_hull_meV_per_atom": 355, "band_gap_eV": 3.21, "magnetic_order": "none"}, "notes_on_the_results": {"notes": ["The conduction bands are as low at a point near k = (0, 0.44, 0), to within 0.01 eV.", "Spin–orbit coupling doesn't change the gap in r²SCAN on this structure, and so is taken not to change HSE06's.", "The remaining notes are on the crystal's structure and ground state.", "Its volume ends 8% smaller than in the measured structure from which it began. The calculation leaves out thermal and zero-point expansion."]}, "run_times": {"this_property": ["HSE06 single point with band energies (60 atoms, 12 k-points, bands at 6 k-points): 22 s on 16 vCPUs (AMD EPYC).", "r²SCAN single point, 2 runs (60 atoms): 4 s (16 k-points) and 26 s (80 k-points) on 16 vCPUs.", "r²SCAN single point with band energies, 2 runs (60 atoms, 16 k-points): 28 s (bands at 57 k-points) and 31 s (bands at 47 k-points) on 16 vCPUs (Intel Xeon).", "r²SCAN+SOC single point with band energies (60 atoms, 16 k-points, with a search for the band edges over many further k-points): 18 s on 16 vCPUs (AMD EPYC).", "Together these used 34 vCPU-minutes.", "Of these, the runs added for a study of the band edges with spin–orbit coupling (methods run: r²SCAN, r²SCAN+SOC) used 29 vCPU-minutes.", "A calculation may also rest on runs that weren't added for it."]}}